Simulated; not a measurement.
{"formula": "PdAu3Sn4", "space_group": "P2/c", "property": "plasma frequency and Fermi velocity", "method": {"name": "r²SCAN", "program": "The DFT code and BoltzTraP2 26.3.1", "known_error": "In our tests on 28 metals, its plasma frequencies missed the measured ones by 13% in the median and were mostly too high, most of all in the magnets Fe and FeSn, at 1.7 and 2.6 times the measured."}, "notes": ["The sums over the Fermi surface are at 300 K, without spin–orbit coupling. The plasma frequency is Drude's, unscreened. All electrons are taken to have one mean free path λ, which isn't calculated. Correlations that make electrons heavier are left out."], "caution": "Some of these results are doubtful; see the notes after them.", "structure": {"cell": {"a": 6.95, "b": 7.165, "c": 7.281, "beta": 106.54}, "sites": [["Pd", "2e", 0, 0.1809, 0.25], ["Au", "2e", 0, 0.5767, 0.25], ["Au", "2f", 0.5, 0.3287, 0.25], ["Au", "2f", 0.5, 0.9291, 0.25], ["Sn", "4g", 0.1925, 0.1163, 0.9641], ["Sn", "4g", 0.2899, 0.3687, 0.5357]], "relaxed_in": "r²SCAN", "starting_structure": "a calculated one from the Alexandria database"}, "values": {"plasma_frequency_eV": 6.17, "rms_fermi_velocity_1e5_m_per_s": 9.14, "resistivity_times_mean_free_path_1e-16_ohm_m2": 12.6, "lowest_plasma_frequency_eV": 5.63, "highest_plasma_frequency_eV": 6.63, "resistivity_times_mean_free_path_along_best_axis_1e-16_ohm_m2": 11.1, "resistivity_times_mean_free_path_along_worst_axis_1e-16_ohm_m2": 15.0}, "ground_state": {"method": "r²SCAN", "program": "dft", "energy_above_hull_meV_per_atom": 76, "magnetic_order": "none"}, "notes_on_the_results": {"notes": ["The plasma frequency is 6.63 eV at 2° from [10−1], 6.21 along [101] and 5.63 along b, with a root mean square of 6.17. On their own k-mesh, these sums have 0.38 states per eV and atom at the Fermi level.", "The resistivity times λ is 11.1 × 10⁻¹⁶ Ω m² at 6° from [10−1], 12.5 at 9° from [101] and 15.0 along b, with a harmonic mean of 12.6.", "A check of the slopes at some points suggests that the interpolation makes the plasma frequency about 3% too low."]}, "run_times": {"this_property": ["r²SCAN single point with band energies, 28 runs (16 atoms, 150 k-points): from 39 s (bands at 75 k-points) to 2.3 min (bands at 762 k-points) on 16 vCPUs (Intel Xeon), summing to 47 min.", "BoltzTraP2, band interpolation and Boltzmann transport, 4 runs (16 atoms, 9 bands): from 8 s (75 irreducible k-points) to 13 s (184 irreducible k-points) on 4 vCPUs (AMD EPYC), summing to 44 s.", "BoltzTraP2, band interpolation and Boltzmann transport, 2 runs (16 atoms, 9 bands): 29 s (3,473 irreducible k-points) and 4.4 min (9,900 irreducible k-points) on 32 vCPUs (AMD EPYC).", "Together these used 15 vCPU-hours."]}}